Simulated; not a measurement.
{"kind": "the pinning of a ferroelectric domain wall by a point defect", "material": "ZrO₂", "phase": "the polar orthorhombic phase (Pca2₁), with its long axis a, its polar and spacer layers of oxygen stacked along b, and its polar axis c. Its non-polar parent is taken as the cubic fluorite", "condition": "on its own relaxed lattice", "wall": "180° wall on (100), with the tetragonal pattern reversed and the polar layers in register", "domains": "B is A under the operation (a,b,−c) about a cation's site of the cubic fluorite. The tetragonal pattern is the oxygen columns' alternating shift along a.", "route": "As the wall moves, the threefold oxygens pass through the cations' plane, into the next tetrahedron along c.", "defect": "a vacancy of O, neutral", "site": "at (0.25, 0.25, 0.25) of the non-polar parent's cell. The oxygen's site has 4 cation neighbours in A and 4 in B", "method": "Plane-wave PAW DFT at 0 K, with no applied field and no zero-point energy, in our DFT code, whose builds are named with the runs below. The main method is r²SCAN+rVV10, on whose forces the structures were relaxed. The periodic cell has 192 sites and two walls, and is 42 Å long. Its vectors are held at the clean cell's, midway through a step. The defect repeats every 7.2 Å along the wall, one to 51 Å², and every energy is for that area. One wall was put at 6 places, 2.6 Å apart. At each, the defect began on its own site, wherever the switching had carried that, and its diffusion wasn't searched. Deep in a domain the defect lies 10.6 Å or more from either wall. Each time DFT relaxed it, the learned potential PET-MAD then relaxed 11 shaken copies, and DFT tried the lowest other forms that it found, and those from the wall's other places, if any. PET-MAD also relaxed up to 22 starts each time with one nearby oxygen moved by about 1 Å. DFT tried up to three low forms from those, and any like forms from the other places, short of a hop, which lowered none of the structures. A wall's stated distance leaves out any slide or lean of under a fifth of a step. At its lowest place, the host's moves and any empty site count from a clean cell whose wall lies only about there, which can shift them by 0.1 Å or more. A climbing elastic band joins each place to the next. It began on the clean wall's path, and on another too where PET-MAD found a lower one from other orders of the moving rows. The values in r²SCAN, PBEsol, LDA and HSE06 are single points on the main method's structures, stretched to each one's own lattice, which tend to agree better than separate relaxations would. Our DFT code's energies are on a shifted 2×2×1 k-mesh, at a cutoff of 540 eV (510 in HSE06). Its search for lower electronic states was on for each of those points. They began as closed shells, and all of the main method's were also tested with spin.", "numerical_checks": "For 55 cases in AlN, GaN and ZnO, a cell of 1.5 or 2 times the area, with longer columns, changed 54 bindings by 0.012 eV on average (7% of their mean size, and 0.15 eV at most, though some under 0.04 eV rose by half or more), and one by 0.22 eV, or 46% (GaN's N vacancy with a charge of +3, which took another form in the wider cell). But the barrier through the defect, less the clean wall's, fell in 46 of the 47 that have one, on average by about 100% of its mean size, and in nine enough to change its sign. For three defects in PbTiO₃, at 2.25 times the area, those two changes were 27% and 87%. For six at HfO₂'s Pbca wall, at twice the area, they were 7% and 104%, and for a charged vacancy the second changed sign. At another of HfO₂'s (010) walls three bindings fell by 8 to 38%, most for a charged vacancy that had held the wall partway through a step. So barriers, and such bindings, hold only for the cell that is named. Other walls of fluorites, and the niobates, hadn't been compared so. In 16 cases VASP's bindings on the same structures differed by 4% on average. Three times as many shaken copies changed none of 15 defects in AlN, HfO₂ and PbTiO₃ by over 1 meV, but shakes can miss a lower form altogether. Only fluorites can have had such starts, and the method says if they did. ", "series": ["The 180° wall on (100), with the tetragonal pattern reversed and the polar layers in register, moving so that the threefold oxygens pass through the cations' plane, into the next tetrahedron along c, in ZrO₂, on its own relaxed lattice, with a defect at (0.25, 0.25, 0.25) of the non-polar parent's cell, in a supercell of 192 sites, changing the defect", "The 180° wall on (100), with the tetragonal pattern reversed and the polar layers in register, moving so that the threefold oxygens pass through the cations' plane, into the next tetrahedron along c, with a vacancy of O, neutral, at (0.25, 0.25, 0.25) of the non-polar parent's cell, in a supercell of 192 sites, changing the crystal"], "lab_check": "No measured wall energy, barrier or binding energy was found for HfO₂ or ZrO₂, so these values are unchecked. Of the first twelve 180° walls calculated in Hf₀.₅Zr₀.₅O₂, the main method's lowest is the one that is locally Pbca, which is the one that has been imaged (PMC8814215). That is a weak test, since earlier calculations agree. A preprint's line scans find more La at two of HfO₂'s walls than in the domains (arXiv:2603.15041), and our mark, set beforehand, was that La paired with a vacancy binds by over 0.05 eV at more than half of the walls. It does so at four of the six that were calculated, one of them by only 0.07 eV, and the other two give no binding, since the vacancy hops. That too is weak, as it tests only a sign, and our rule for telling a hop was settled after those runs.", "frame": "The wall lies in the xy plane, with the domain A above it and B below, and a step moves it upwards, so that B grows. From the non-polar parent, A's cations are shifted against its anions towards +x, and B's towards −x, and at a 90° wall both towards +z as well. A row is a line of atoms along x.", "meanings": "The binding energy is how far the lowest of the wall's places lies below the defect deep in the domain that it prefers. It's about zero or negative for a defect that repels the wall. It's counted from the named site, and another may be far lower even in a domain. The highest climb is the largest rise from any place to a later one as the wall passes, where steps beyond those calculated are taken to have the clean barrier.", "binding_energy_eV": {"r²SCAN+rVV10": 0.108, "r²SCAN": 0.113, "PBEsol": 0.119, "LDA": 0.119, "HSE06": 0.118}, "energy_deep_in_B_less_that_deep_in_A_eV": {"r²SCAN+rVV10": 0.004, "r²SCAN": 0.005, "PBEsol": 0.004, "LDA": 0.003, "HSE06": 0.004}, "clean_wall's_barrier_eV": {"r²SCAN+rVV10": 0.077, "r²SCAN": 0.071, "PBEsol": 0.086, "LDA": 0.103, "HSE06": 0.079}, "barrier_of_the_step_through_the_defect_upwards_and_downwards_eV": {"r²SCAN+rVV10": [0.055, 0.181], "r²SCAN": [0.052, 0.169], "PBEsol": [0.061, 0.177], "LDA": [0.074, 0.197], "HSE06": [0.061, 0.182]}, "highest_climb_to_pass_the_defect_upwards_and_downwards_eV": {"r²SCAN+rVV10": [0.189, 0.185], "r²SCAN": [0.189, 0.184], "PBEsol": [0.208, 0.204], "LDA": [0.225, 0.222], "HSE06": [0.201, 0.197]}, "agreement": "The methods agree on the sign of the defect's binding energy to the wall, and span 9% of the largest value. The methods agree on the sign of the barrier of the step through the defect, as the mean of its two directions, less the clean wall's, and span 23% of the largest value. The methods agree on the sign of the highest climb to pass the defect, in the harder direction, less the clean wall's barrier, and span 8% of the largest value.", "as_the_wall_passes": {"states": ["defect deep in A", "wall 5.3 Å below the defect", "top of band 1", "wall 2.7 Å below the defect", "top of band 2", "wall 0.0 Å below the defect", "top of band 3", "wall 2.6 Å above the defect", "top of band 4", "wall 5.3 Å above the defect", "top of band 5", "wall 7.8 Å above the defect", "defect deep in B"], "energies_eV": {"r²SCAN+rVV10": [0.0, -0.034, 0.024, -0.108, 0.073, 0.018, 0.073, -0.108, 0.024, -0.034, 0.065, -0.008, 0.004], "r²SCAN": [0.0, -0.038, 0.014, -0.113, 0.056, 0.004, 0.056, -0.113, 0.014, -0.038, 0.057, -0.009, 0.005], "PBEsol": [0.0, -0.034, 0.029, -0.118, 0.059, -0.003, 0.059, -0.119, 0.029, -0.035, 0.073, -0.009, 0.004], "LDA": [0.0, -0.031, 0.049, -0.119, 0.079, 0.005, 0.079, -0.119, 0.049, -0.032, 0.093, -0.008, 0.003], "HSE06": [0.0, -0.039, 0.019, -0.118, 0.065, 0.003, 0.064, -0.118, 0.02, -0.039, 0.063, -0.01, 0.004]}}, "in_r²SCAN+rVV10": {"clean_wall_energy_mJ_per_m2": 232, "single_domain": {"lattice_Å": {"a": 5.271, "b": 5.06, "c": 5.083}, "change_of_polarisation_as_the_wall_passes_by_Berry_phases_µC_per_cm2": 132.8}, "deep_in_A": {"a vacancy of O": {"distances_of_the_nearest_counter_ions_from_the_empty_site_Å": [2.12, 2.14, 2.23, 2.28]}, "furthest_move_of_a_host_atom": "O, by 0.08 Å"}, "deep_in_B": {"a vacancy of O": {"distances_of_the_nearest_counter_ions_from_the_empty_site_Å": [2.12, 2.13, 2.23, 2.29]}, "furthest_move_of_a_host_atom": "O, by 0.08 Å"}, "at_the_lowest_of_the_wall's_places": {"a vacancy of O": {"distances_of_the_nearest_counter_ions_from_the_empty_site_Å": [2.08, 2.2, 2.21, 2.24]}, "furthest_move_of_a_host_atom": "O, by 0.08 Å"}}, "from_the_last_filled_level_to_the_first_empty_one_on_the_k-mesh_deep_in_A_deep_in_B_and_at_the_lowest_place_eV": {"r²SCAN+rVV10": [1.69, 1.68, 1.86], "HSE06": [2.32, 2.31, 2.48], "with_the_walls_and_no_defect": {"r²SCAN+rVV10": 4.28, "HSE06": 5.4}}, "structure_in_r²SCAN+rVV10": {"about": "The atoms within 3.9 Å of the defect at the lowest of the wall's places, in Å from it.", "atoms": ["Zr 1.222 -0.919 -1.404", "Zr -1.249 1.425 -1.114", "Zr 1.231 1.401 1.181", "Zr -1.300 -0.978 1.533", "O 2.471 0.035 0.123", "O -2.475 0.053 0.109", "O -0.646 2.332 0.697", "O -0.014 0.384 2.531", "O 0.095 0.642 -2.547", "O -0.911 -1.756 -1.775", "O -0.622 -2.696 0.697", "O 1.834 2.353 -0.672", "O 1.803 -2.720 -0.654", "O 1.941 -1.947 2.034", "O -2.453 0.310 -2.581", "O 2.631 0.321 -2.567", "O 2.525 0.413 2.761", "O -2.558 0.420 2.767", "O -0.905 3.302 -1.813", "O -0.606 -1.948 3.318"]}, "run_times": ["r²SCAN+rVV10 relaxation of the unit cell in our DFT code, with starts or steps proposed by the learned potential PET-MAD, and its Berry phases (12 atoms): 42 s on 8 vCPUs (AMD EPYC).", "r²SCAN+rVV10 relaxations and elastic bands of a clean wall in our DFT code, with starts or steps proposed by the learned potential PET-MAD and a rough term for long-range fields (96 atoms): 1,912 s on 16 vCPUs (Intel Xeon).", "r²SCAN+rVV10 single points in our DFT code, with a search for lower electronic states, 3 runs (96 to 192 atoms): 589 to 7,918 s each on 16 vCPUs (AMD EPYC, Intel Xeon).", "r²SCAN+rVV10 relaxations and elastic bands of the clean wall in the defect's cell, in our DFT code, with starts or steps proposed by the learned potential PET-MAD (192 atoms): 2,374 s on 32 vCPUs (AMD EPYC).", "r²SCAN+rVV10 relaxations of the defect with the wall at one place, in our DFT code, with starts or steps proposed by the learned potential PET-MAD, 8 runs (191 atoms): 203 to 833 s each on 16 vCPUs (AMD EPYC, Intel Xeon).", "r²SCAN+rVV10 relaxations in our DFT code, where the defect's forms at the wall's places differed, from each other's: 8 s on 16 vCPUs (AMD EPYC).", "a search by the learned potential PET-MAD for forms of the defect with one anion moved far, and r²SCAN+rVV10 relaxations in our DFT code of any low ones, 8 runs (191 atoms): 278 to 1,560 s each on 16 vCPUs (AMD EPYC, Intel Xeon).", "r²SCAN+rVV10 elastic bands of one step of the wall, in our DFT code, with starts or steps proposed by the learned potential PET-MAD, 5 runs (191 atoms): 1,333 to 3,178 s each on 16 vCPUs (AMD EPYC, Intel Xeon).", "r²SCAN relaxation of the unit cell in our DFT code, with starts or steps proposed by the learned potential PET-MAD, and its Berry phases (12 atoms): 49 s on 8 vCPUs (AMD EPYC).", "r²SCAN single points in our DFT code, with a search for lower electronic states, 2 runs (191 to 192 atoms): 1,275 to 2,458 s each on 16 vCPUs (Intel Xeon).", "PBEsol relaxation of the unit cell in our DFT code, with starts or steps proposed by the learned potential PET-MAD, and its Berry phases (12 atoms): 51 s on 8 vCPUs (AMD EPYC).", "PBEsol single points in our DFT code, with a search for lower electronic states, 2 runs (191 to 192 atoms): 203 to 793 s each on 16 vCPUs (AMD EPYC, Intel Xeon).", "LDA relaxation of the unit cell in our DFT code, with starts or steps proposed by the learned potential PET-MAD, and its Berry phases (12 atoms): 42 s on 8 vCPUs (AMD EPYC).", "LDA single points in our DFT code, with a search for lower electronic states, 2 runs (191 to 192 atoms): 201 to 366 s each on 16 vCPUs (AMD EPYC).", "HSE06 relaxation of the unit cell in our DFT code, with starts or steps proposed by the learned potential PET-MAD (12 atoms): 51 s on 8 vCPUs (AMD EPYC).", "HSE06 single points in our DFT code, with a search for lower electronic states, 2 runs (191 to 192 atoms): 3,836 to 6,013 s each on 32 vCPUs (AMD EPYC, Intel Xeon)."]}